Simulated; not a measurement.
{"series": "Core levels after a step on α-cristobalite SiO₂(101) with 4.9 single silanols per nm²: first a precursor of Si binds at O–H and loses NMe₂ as HNMe₂; and in this step an H atom takes the grafted group's NMe₂, as HNMe₂", "what_changes": "the rest of the precursor", "about": "These values are gathered from the members' own records, and the series may have further members that aren't given here. A pair of members is compared in the methods that have both. The methods disagree on it if two put it in opposite orders, each by more than any stated margin, and it's otherwise too close to tell if one is within that margin. Signs are counted likewise. A percentage is null where the mean size is within the margin. Agreement between methods doesn't show that they're right.", "quantities": [{"quantity": "Si 2p3/2 binding energy from the clean face's vacuum level, in eV", "methods_and_checks": ["Plane-wave PAW DFT in VASP 6.6.1, as the difference of total energies with and without a core hole, corrected on a surface for the hole's periodic images. Each functional takes the same structure, which r²SCAN+rVV10 in our DFT code relaxed, mostly from a learned potential's proposal. Each element's binding energies are tied to one measured line, so the functionals' agreement on their size shows little, and it's their changes between members that test them. The runs have a frozen core, and on our test molecules r²SCAN's 2p shifts of Al, Si, P and S were on average 6 to 7% larger than all-electron PySCF's, by up to 0.6 eV, and some metals' were off by as large a share or more. A small shift whose initial- and final-state parts nearly cancel can be off by a larger one. A member with unlike atoms of an element gives the sort that its note names. Unless the quantity names an element, that atom can be of another element from one member to the next, as the one that binds comes first. Outside metals each face has its own zero, its vacuum level, so a change of binding energy between faces includes that of their potentials, and spectra wouldn't show it as it stands. Members can differ in their site and coverage, and their own records have the known errors."], "members": [{"member": "SiH(NMe₂)₃", "note": "2p3/2 of Si in C2H7NSi, bonded to H and N, and to O of the surface; its sort is unchecked against measurements", "r²SCAN": 107.71, "HSE06": 107.77, "PBEsol": 107.61}, {"member": "SiMe₂(NMe₂)₂", "note": "2p3/2 of Si in C2H6Si, bonded to 2 C, and to O of the surface; its sort is unchecked against measurements", "r²SCAN": 106.98, "HSE06": 107.03, "PBEsol": 106.95}], "agreement": {"margin": 0.1, "all methods": {"on_each_member's_sign": {"agree": 2, "disagree": 0}, "on_each_pair's_order": {"agree": 1, "disagree": 0}}, "HSE06 against r²SCAN": {"on_each_member's_sign": {"agree": 2, "disagree": 0}, "on_each_pair's_order": {"agree": 1, "disagree": 0}, "mean_difference": 0.055, "mean_absolute_difference_as_percent_of_the_mean_size": 0.1, "mean_absolute_difference_in_changes_between_members_as_percent_of_their_mean_size": 1.4}, "PBEsol against r²SCAN": {"on_each_member's_sign": {"agree": 2, "disagree": 0}, "on_each_pair's_order": {"agree": 1, "disagree": 0}, "mean_difference": -0.065, "mean_absolute_difference_as_percent_of_the_mean_size": 0.1, "mean_absolute_difference_in_changes_between_members_as_percent_of_their_mean_size": 9.6}}}, {"quantity": "C 1s binding energy from the clean face's vacuum level, in eV", "methods_and_checks": ["Plane-wave PAW DFT in VASP 6.6.1, as the difference of total energies with and without a core hole, corrected on a surface for the hole's periodic images. Each functional takes the same structure, which r²SCAN+rVV10 in our DFT code relaxed, mostly from a learned potential's proposal. Each element's binding energies are tied to one measured line, so the functionals' agreement on their size shows little, and it's their changes between members that test them. The runs have a frozen core, and on our test molecules r²SCAN's 2p shifts of Al, Si, P and S were on average 6 to 7% larger than all-electron PySCF's, by up to 0.6 eV, and some metals' were off by as large a share or more. A small shift whose initial- and final-state parts nearly cancel can be off by a larger one. A member with unlike atoms of an element gives the sort that its note names. Unless the quantity names an element, that atom can be of another element from one member to the next, as the one that binds comes first. Outside metals each face has its own zero, its vacuum level, so a change of binding energy between faces includes that of their potentials, and spectra wouldn't show it as it stands. Members can differ in their site and coverage, and their own records have the known errors."], "members": [{"member": "SiH(NMe₂)₃", "note": "1s of C in C2H7NSi, bonded to 3 H and N; its sort is unchecked against measurements", "r²SCAN": 291.35, "HSE06": 291.38, "PBEsol": 291.3}, {"member": "SiMe₂(NMe₂)₂", "note": "1s of C in C2H6Si, bonded to 3 H and Si; its sort is unchecked against measurements", "r²SCAN": 290.0, "HSE06": 290.03, "PBEsol": 290.06}], "agreement": {"margin": 0.1, "all methods": {"on_each_member's_sign": {"agree": 2, "disagree": 0}, "on_each_pair's_order": {"agree": 1, "disagree": 0}}, "HSE06 against r²SCAN": {"on_each_member's_sign": {"agree": 2, "disagree": 0}, "on_each_pair's_order": {"agree": 1, "disagree": 0}, "mean_difference": 0.03, "mean_absolute_difference_as_percent_of_the_mean_size": 0.0, "mean_absolute_difference_in_changes_between_members_as_percent_of_their_mean_size": 0.0}, "PBEsol against r²SCAN": {"on_each_member's_sign": {"agree": 2, "disagree": 0}, "on_each_pair's_order": {"agree": 1, "disagree": 0}, "mean_difference": 0.005, "mean_absolute_difference_as_percent_of_the_mean_size": 0.0, "mean_absolute_difference_in_changes_between_members_as_percent_of_their_mean_size": 8.1}}}, {"quantity": "shift from the substrate's own line, of a surface atom that the species has changed, in eV", "methods_and_checks": ["Plane-wave PAW DFT in VASP 6.6.1, as the difference of total energies with and without a core hole, corrected on a surface for the hole's periodic images. Each functional takes the same structure, which r²SCAN+rVV10 in our DFT code relaxed, mostly from a learned potential's proposal. Each element's binding energies are tied to one measured line, so the functionals' agreement on their size shows little, and it's their changes between members that test them. The runs have a frozen core, and on our test molecules r²SCAN's 2p shifts of Al, Si, P and S were on average 6 to 7% larger than all-electron PySCF's, by up to 0.6 eV, and some metals' were off by as large a share or more. A small shift whose initial- and final-state parts nearly cancel can be off by a larger one. A member with unlike atoms of an element gives the sort that its note names. Unless the quantity names an element, that atom can be of another element from one member to the next, as the one that binds comes first. Outside metals each face has its own zero, its vacuum level, so a change of binding energy between faces includes that of their potentials, and spectra wouldn't show it as it stands. Members can differ in their site and coverage, and their own records have the known errors."], "members": [{"member": "SiH(NMe₂)₃", "note": "1s of surface O bonded to Si, and to Si of the species; its sort is unchecked against measurements", "r²SCAN": 0.07, "HSE06": 0.04, "PBEsol": 0.12}, {"member": "SiMe₂(NMe₂)₂", "note": "1s of surface O bonded to Si, and to Si of the species; its sort is unchecked against measurements", "r²SCAN": -0.27, "HSE06": -0.3, "PBEsol": -0.21}], "agreement": {"margin": 0.1, "all methods": {"on_each_member's_sign": {"agree": 1, "disagree": 0, "too_close_to_tell": 1}, "on_each_pair's_order": {"agree": 1, "disagree": 0}}, "HSE06 against r²SCAN": {"on_each_member's_sign": {"agree": 1, "disagree": 0, "too_close_to_tell": 1}, "on_each_pair's_order": {"agree": 1, "disagree": 0}, "mean_difference": -0.03, "mean_absolute_difference_as_percent_of_the_mean_size": 17.6, "mean_absolute_difference_in_changes_between_members_as_percent_of_their_mean_size": 0.0}, "PBEsol against r²SCAN": {"on_each_member's_sign": {"agree": 1, "disagree": 0, "too_close_to_tell": 1}, "on_each_pair's_order": {"agree": 1, "disagree": 0}, "mean_difference": 0.055, "mean_absolute_difference_as_percent_of_the_mean_size": 32.4, "mean_absolute_difference_in_changes_between_members_as_percent_of_their_mean_size": 2.9}}}]}